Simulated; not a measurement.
{"formula": "Ba2TeO5", "space_group": "C2", "property": "spin–orbit splittings at the band edges", "method": {"name": "r²SCAN with spin–orbit coupling", "program": "dft", "known_error": "In our tests on 11 semiconductors with no atom heavier than tellurium, r²SCAN's split-off energies were typically 5% under the measured ones (in Carrier and Wei, arXiv:cond-mat/0403409), while its gaps are usually too narrow, and its spin splittings have had only one test against measurement (Sakano et al., arXiv:1205.3005)."}, "notes": ["The bands, and so the gap, were made self-consistent with spin–orbit coupling, with no atom moved.", "Coordinates of k are in the reciprocal axes of the conventional cell.", "The remaining notes are on the crystal's structure and ground state.", "The gap in r²SCAN is typically 20 to 30% too narrow, by our tests."], "caution": "The crystal's structure or ground state is in some doubt; see the notes after the results.", "structure": {"cell": {"a": 11.067, "b": 5.206, "c": 6.698, "beta": 122.28}, "sites": [["Ba", "4c", 0.2209, 0, 0.7391], ["Te", "2a", 0, 0.9785, 0], ["O", "2a", 0, 0.6226, 0], ["O", "4c", 0.0337, 0.1015, 0.2889], ["O", "4c", 0.202, 0.0001, 0.1255]], "relaxed_in": "r²SCAN", "starting_structure": "a calculated one from the Alexandria database"}, "values": {"r²SCAN_gap_without_the_coupling_eV": 2.99, "r²SCAN_gap_with_the_coupling_eV": 2.98, "valence_top_at": "near k = (0.59, 0.01, −0.55)", "conduction_bottom_at": "Γ", "valence_spin_splitting_meV": 19, "conduction_spin_splitting_meV": 0, "conduction_spin_splitting_coefficient_α_eV_Å": "under 0.05"}, "ground_state": {"method": "r²SCAN", "program": "dft", "energy_above_hull_meV_per_atom": 101, "magnetic_order": "none"}, "notes_on_the_results": {"notes": ["Without the coupling, neither edge is a threefold level that lies clear of the other bands, so no split-off energy is given.", "Spins at the valence edge: the band's two branches lie 19 meV apart, with their spins along [1 0 0]. The edge is a valley away from the k-points at which time reversal makes them meet, so it has no linear coefficient.", "Spins at the conduction edge: the band's two branches lie within 1 meV of each other. Near Γ they have no splitting that is linear in k, or one with a coefficient under 0.05 eV Å. The fit gives about 0.022, which is too small to be resolved here.", "The remaining notes are on the crystal's structure and ground state.", "Another structure of this formula, one from OQMD in space group C2/c, lies 63 meV per atom below the crystal."]}, "run_times": {"this_property": ["r²SCAN+SOC single point with band energies (8 atoms, 60 k-points, with a search for the band edges over many further k-points): 24 s on 16 vCPUs (AMD EPYC)."]}}